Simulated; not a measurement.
{"film": "borosilicate glass with four B to 15 Si", "guest": "Cu", "method": "Plane-wave PAW DFT in our DFT code, at Γ, in fixed periodic cells with one added atom of the guest. Many starts were proposed by a learned potential, and r²SCAN found every structure here, with a cutoff of 330 eV, coarse grids and a held total spin. Energies are single points at those structures, with a free spin and the program's search for lower electronic states, in r²SCAN, r²SCAN+rVV10 and PBEsol at 570 eV, and in HSE06 and DD-PBE0 at 510 eV. (The cutoffs are smooth, and the program's warnings quote their upper ends, 10% higher.) Another method may prefer another site, spin or path than r²SCAN's. DD-PBE0 is PBE0 with 1/ε∞ of exact exchange, here 0.47. A full shell with a wide gap was tested for a magnetic state only in r²SCAN. There is no spin–orbit coupling, and no thermal or zero-point term. A cell's highest filled and lowest empty Kohn–Sham levels are given where they lie at the guest, shifted for its images, which can put them outside the gap.", "cells": "The film is modelled by 5 periodic cells, with no surface, which were chosen from 12 for a low energy and a wide gap. Each was built from chosen groups, with no dangling bond, by Wooten, Winer and Weaire's bond switching on our own rough springs, at a chosen 2.12 g/cm³, so its chemistry is assumed, and a deposited film has more defects. The learned potential PET-MAD-S 1.6 then relaxed each, with or without a brief anneal, and kept whichever of 40 or more local disturbances lowered it, and r²SCAN+rVV10 relaxed it to zero stress. This record uses 2 of them.", "check_against_measurements": "We found no measured energy of solution or charge level to check these against. Ten ions' bonds in silica, two silicate glasses and As₂Se₃ were a mean of 3.7% from those in X-ray absorption, and mostly too long, which missed our mark of 3%. The measured ions have compensating charges nearby, which these lack, and six are in a glass of another composition.", "known_errors": "Cells scatter by a median 0.14 eV, and in 10 trials another seed's first search moved the stablest energy by a mean of 0.15 eV (each about 6% of a typical one), and at worst by 0.65 eV. In cells four times as large, 9 energies at charge +1 moved by a mean of 0.02 eV (about 1%), 16 at +2 by 0.10 eV (2%), and 10 at higher charges by 0.25 eV (5%), and at worst by 0.53 eV. About a tenth of charged sites have a potential that is centred away from the guest, and can be further off. VASP's r²SCAN, at the same structures, differed from 21 energies of solution by a mean of 0.04 eV (1.5%). A search twice as hard found a site over 0.1 eV lower for 16 of 81 charges, and ended that much higher for 3. Real films have rarer and deeper sites, and other defects, than a few small cells do, and their density may differ.", "film_alone": {"atoms_in_a_cell": {"Si": 30, "B": 8, "O": 72}, "density_g_per_cm3": 2.11, "r²SCAN_permittivity_at_Γ_as_a_median_of_three_cells": {"static": 3.62, "optical": 2.11}, "gap_at_Γ_eV": {"r²SCAN": 6.36, "r²SCAN+rVV10": 6.22, "PBEsol": 5.68, "HSE06": 7.48, "DD-PBE0": 10.54}}, "definitions": "An energy of solution is that of moving one atom from its own crystal (fcc Cu, relaxed in each semilocal method on a dense mesh), or from the vacuum, to the lowest site found in a cell. Any electrons go to or from the middle of that method's gap. A real contact sets another Fermi level, and each eV higher adds the charge × 1 eV, so a negative energy needn't mean that the metal dissolves. A charge is the whole cell's, and needn't be the guest's oxidation state. Its images are corrected by Kumagai and Oba's scheme. Charges from −1 to +2 were tried. A learned potential relaxed over 100 starts in a cell, in its voids and its bonds, and at each charge r²SCAN relaxed the lowest few and some others. The guest replaces no atom, so a slow reaction with the film could end lower. A charge has values only if r²SCAN leaves no loose electron, hole or spin in the film in at least half of the cells, though the film's own bonds may take up or give a pair of electrons. A level under 0 or over the gap lies in a band. Two of the film's atoms count as bonded up to 0.33 Å over their covalent radii's sum, unless both are Si, Ge, B or P and they share two or more N, O or C neighbours. A bond is listed as broken or made only if their distance also changes by over 0.5 Å, and a metal's contacts with metals, Si or Ge aren't listed.", "stablest_charge_at_mid-gap": {"r²SCAN": "+1", "r²SCAN+rVV10": "+1", "PBEsol": "+1", "HSE06": "+1", "DD-PBE0": "+1"}, "its_mean_energy_of_solution_eV": {"from_its_crystal": {"r²SCAN": 2.09, "r²SCAN+rVV10": 2.04, "PBEsol": 2.27}, "from_the_free_atom": {"r²SCAN": -1.81, "r²SCAN+rVV10": -2.1, "PBEsol": -1.81, "HSE06": -1.69, "DD-PBE0": -2.11}}, "references'_moments_μB": {"the_free_atom": 1.0}, "mean_charge_levels_over_the_valence_edge_eV": {"r²SCAN": {"+2/+1": 0.01, "+1/−1": 4.56}, "r²SCAN+rVV10": {"+2/+1": 0.04, "+1/−1": 4.54}, "PBEsol": {"+2/+1": -0.36, "+1/−1": 4.05}, "HSE06": {"+2/+1": 0.76, "+1/0": 5.59, "0/−1": 5.67}, "DD-PBE0": {"+2/+1": 3.05, "+1/0": 7.65, "0/−1": 8.05}}, "methods_agree_on": {"the_stablest_charge": true, "the_sign_from_its_crystal": true, "the_sign_from_the_free_atom": true}, "by_charge": {"−1": {"mean_from_its_crystal_eV": {"r²SCAN": 4.85, "r²SCAN+rVV10": 4.89, "PBEsol": 4.7}, "mean_from_the_free_atom_eV": {"r²SCAN": 0.96, "r²SCAN+rVV10": 0.75, "PBEsol": 0.62, "HSE06": 2.08, "DD-PBE0": 3.05}, "r²SCAN_lowest_sites": {"cell 1": {"from_its_crystal_eV": 4.85, "charge_correction_in_that_eV": 0.44, "film's_bonds_changed": "none", "neighbours_Å": "B 2.10, B 2.16, O 2.36", "guest's_Bader_charge_e": -0.06, "cell's_moment_μB": 0, "highest_filled_level": {"over_the_film's_valence_edge_eV": 4.45, "share_on_the_guest": 0.51}, "atoms_within_3.6_Å_of_the_guest_xyz": "B -1.63 -1.32 -0.02; B -0.24 2.11 0.40; O 1.11 2.08 -0.11; O -2.36 -1.10 -1.24; O -1.08 -2.69 0.02; O -2.47 -1.07 1.12; O -0.37 2.32 1.78; O -1.20 2.68 -0.44; O 2.54 -1.27 1.37; Si 0.25 -3.34 -0.56; O 0.72 -2.68 -1.98; O 1.50 -3.17 0.44"}, "cell 2": {"from_its_crystal_eV": 4.85, "charge_correction_in_that_eV": 0.47, "film's_bonds_changed": "none", "neighbours_Å": "B 2.03", "guest's_Bader_charge_e": -0.18, "cell's_moment_μB": 0, "highest_filled_level": {"over_the_film's_valence_edge_eV": 4.95, "share_on_the_guest": 0.67}, "atoms_within_3.6_Å_of_the_guest_xyz": "B -0.95 -1.59 0.83; O 0.36 1.63 -2.06; O -2.28 -1.14 1.19; O -1.04 -2.65 -0.21; O -0.30 -2.19 2.00; O 2.31 -1.43 1.76; O -1.88 0.40 -2.69; Si -0.44 0.86 -3.24; O 0.68 -2.52 -2.27; Si 0.16 -3.34 -0.97; O 3.43 0.61 0.38; Si 1.10 -2.03 2.69"}}}, "0": {"mean_from_its_crystal_eV": {"r²SCAN": 3.52, "r²SCAN+rVV10": 3.5, "PBEsol": 3.69}, "mean_from_the_free_atom_eV": {"r²SCAN": -0.38, "r²SCAN+rVV10": -0.63, "PBEsol": -0.38, "HSE06": 0.15, "DD-PBE0": 0.27}, "r²SCAN_lowest_sites": {"cell 1": {"from_its_crystal_eV": 3.51, "film's_bonds_changed": "none", "neighbours_Å": "O 2.15, B 2.25, O 2.27", "guest's_Bader_charge_e": 0.25, "cell's_moment_μB": 1.0, "guest's_Hirshfeld_moment_μB": 0.49, "highest_filled_level": {"over_the_film's_valence_edge_eV": 3.77, "share_on_the_guest": 0.55}, "lowest_empty_level": {"over_the_film's_valence_edge_eV": 5.09, "share_on_the_guest": 0.48}, "atoms_within_3.6_Å_of_the_guest_xyz": "O 0.46 1.99 -0.69; B -0.87 2.07 -0.15; O 1.73 -1.30 0.68; O -1.01 2.32 1.20; B 1.76 -2.64 0.25; O 2.33 0.90 2.01; O -1.87 2.47 -1.02; O 0.60 -3.21 -0.11; Si 2.61 -0.69 1.93; B -2.70 -1.86 -0.71; Si 1.01 2.72 -2.04"}, "cell 2": {"from_its_crystal_eV": 3.52, "film's_bonds_changed": "none", "neighbours_Å": "O 2.14", "guest's_Bader_charge_e": 0.11, "cell's_moment_μB": 1.0, "guest's_Hirshfeld_moment_μB": 0.65, "highest_filled_level": {"over_the_film's_valence_edge_eV": 3.72, "share_on_the_guest": 0.69}, "lowest_empty_level": {"over_the_film's_valence_edge_eV": 5.12, "share_on_the_guest": 0.59}, "atoms_within_3.6_Å_of_the_guest_xyz": "O 0.19 1.01 -1.87; B -1.24 -2.62 1.16; O 1.71 2.62 -0.38; Si -0.61 0.24 -3.09; Si 0.94 2.47 -1.80; O -2.02 -0.23 -2.49; O 3.27 0.02 0.54; O -1.05 -3.17 -0.07; O -2.42 -1.97 1.42; O 2.13 -1.99 1.87"}}}, "+1": {"mean_from_its_crystal_eV": {"r²SCAN": 2.09, "r²SCAN+rVV10": 2.04, "PBEsol": 2.27}, "mean_from_the_free_atom_eV": {"r²SCAN": -1.81, "r²SCAN+rVV10": -2.1, "PBEsol": -1.81, "HSE06": -1.69, "DD-PBE0": -2.11}, "r²SCAN_lowest_sites": {"cell 1": {"from_its_crystal_eV": 2.05, "charge_correction_in_that_eV": 0.42, "film's_bonds_changed": "none", "neighbours_Å": "O 1.87, O 1.89", "guest's_Bader_charge_e": 0.74, "cell's_moment_μB": 0, "highest_filled_level": {"over_the_film's_valence_edge_eV": 0.65, "share_on_the_guest": 0.88}, "atoms_within_3.6_Å_of_the_guest_xyz": "O -0.75 1.57 -0.67; O 0.84 -1.51 0.76; O 1.37 0.57 2.21; B -1.98 2.01 -0.08; Si 1.70 -1.00 2.10; B 0.73 -2.87 0.33; Si -0.10 2.40 -2.00; O -2.09 1.96 1.26; O 1.47 2.08 -2.07; O -0.50 -3.29 -0.01; O 3.03 0.03 -1.62"}, "cell 2": {"from_its_crystal_eV": 2.13, "charge_correction_in_that_eV": 0.43, "film's_bonds_changed": "none", "neighbours_Å": "O 1.90, O 1.92", "guest's_Bader_charge_e": 0.75, "cell's_moment_μB": 0, "highest_filled_level": {"over_the_film's_valence_edge_eV": 0.68, "share_on_the_guest": 0.89}, "lowest_empty_level": {"over_the_film's_valence_edge_eV": 4.78, "share_on_the_guest": 0.37}, "atoms_within_3.6_Å_of_the_guest_xyz": "O -0.47 0.12 1.84; O 0.59 -0.14 -1.82; O 2.46 -0.93 -0.30; B 0.63 0.53 2.68; Si 2.19 -0.70 -1.89; Si -1.61 -0.89 2.54; O 1.67 -0.30 2.70; Si -0.21 0.17 -3.27; O -2.94 -0.71 1.68; O -1.77 0.00 -2.98"}}}, "+2": {"mean_from_its_crystal_eV": {"r²SCAN": 5.26, "r²SCAN+rVV10": 5.11, "PBEsol": 5.46}, "mean_from_the_free_atom_eV": {"r²SCAN": 1.36, "r²SCAN+rVV10": 0.98, "PBEsol": 1.39, "HSE06": 1.3, "DD-PBE0": 0.12}, "r²SCAN_lowest_sites": {"cell 1": {"from_its_crystal_eV": 5.24, "charge_correction_in_that_eV": 1.66, "film's_bonds_changed": "none", "neighbours_Å": "O 1.97, O 1.99, O 2.05, O 2.06, O 2.20", "guest's_Bader_charge_e": 1.25, "cell's_moment_μB": 1.0, "guest's_Hirshfeld_moment_μB": 0.67, "lowest_empty_level": {"over_the_film's_valence_edge_eV": -0.82, "share_on_the_guest": 0.67}, "atoms_within_3.6_Å_of_the_guest_xyz": "O -1.14 -1.55 0.39; O 1.30 1.39 0.59; O -1.15 1.43 0.91; O 0.93 -1.77 -0.49; O -0.14 0.23 -2.19; B -0.20 -2.48 -0.07; Si 0.21 1.95 1.71; O -2.56 -0.38 -1.39; B -1.94 2.27 0.05; Si -2.77 -1.36 -0.12; O 2.32 1.10 -1.72; Si 1.42 0.23 -2.74; O -1.39 2.59 -1.13; Si -1.70 0.02 -2.73; Si 2.40 2.09 -0.48; B 1.69 -2.20 -1.64; O 0.40 1.16 3.08; O 1.93 -1.31 -2.60"}, "cell 2": {"from_its_crystal_eV": 5.28, "charge_correction_in_that_eV": 1.69, "film's_bonds_changed": "none", "neighbours_Å": "O 1.88, O 1.95, O 2.02, O 2.07", "guest's_Bader_charge_e": 1.28, "cell's_moment_μB": 1.0, "guest's_Hirshfeld_moment_μB": 0.69, "lowest_empty_level": {"over_the_film's_valence_edge_eV": -0.92, "share_on_the_guest": 0.68}, "atoms_within_3.6_Å_of_the_guest_xyz": "O -0.97 1.51 0.54; O 1.17 -1.50 -0.43; O 1.51 0.12 1.33; O -1.69 -1.16 0.33; O -1.52 1.36 -1.67; Si 2.02 -1.43 1.00; B -1.92 1.81 -0.47; B -1.22 1.50 1.97; B -1.94 -1.96 -0.82; O -1.71 0.34 2.47; Si 0.61 -2.69 -1.48; Si -2.36 -1.02 1.86; O -0.96 -2.82 -1.17; B 2.13 0.96 2.31; O 1.42 -2.44 2.05"}}}}, "run_times": ["the guest's starting places, by geometry alone, 2 runs: 11 to 12 s each on 4 vCPUs (AMD EPYC).", "relaxations with a learned potential, and not DFT, 16 runs (111 atoms): 5 to 36 s each on one shared H100.", "relaxations at each charge, in r²SCAN at the searches' cutoff, in our DFT code, 2 runs (111 atoms): 149 to 154 s each on one H200.", "single points in r²SCAN, then r²SCAN+rVV10, then PBEsol, with the search for lower states, in our DFT code, 10 runs (110 to 111 atoms): 58 to 249 s each on 8 vCPUs (AMD EPYC).", "single points in HSE06, then DD-PBE0, with the search for lower states, in our DFT code, 10 runs (110 to 111 atoms): 16 to 38 s each on one H200.", "relaxations of the film with the guest taken out, in r²SCAN at the searches' cutoff, in our DFT code, 2 runs (110 atoms): 413 to 532 s each on 4 vCPUs (AMD EPYC).", "the free atom in r²SCAN, in our DFT code (1 atoms): 21 s on 8 vCPUs (AMD EPYC).", "the free atom in r²SCAN+rVV10, in our DFT code (1 atoms): 31 s on 8 vCPUs (AMD EPYC).", "the free atom in PBEsol, in our DFT code (1 atoms): 10 s on 8 vCPUs (AMD EPYC).", "the free atom in HSE06, in our DFT code (1 atoms): 35 s on 8 vCPUs (AMD EPYC).", "the free atom in DD-PBE0, in our DFT code (1 atoms): 60 s on 8 vCPUs (AMD EPYC).", "the guest's own crystal, relaxed in r²SCAN, in our DFT code (1 atoms): 8 s on 8 vCPUs (AMD EPYC).", "the guest's own crystal, relaxed in r²SCAN+rVV10, in our DFT code (1 atoms): 10 s on 8 vCPUs (AMD EPYC).", "the guest's own crystal, relaxed in PBEsol, in our DFT code (1 atoms): 7 s on 8 vCPUs (AMD EPYC)."]}